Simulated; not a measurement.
{"formula": "Hf2N2S", "space_group": "P-3m1", "property": "self-trapping of a carrier as a small polaron", "of": {"carrier": "hole"}, "method": {"name": "r²SCAN supercell at one k-point, searched from several distortions in PBEsol, with the carrier's self-interaction avoided by taking its energy from an orbital of the distorted, neutral cell and its forces from a run with a twentieth of it", "program": "VASP 6.6.1, with our DFT code for the permittivities", "known_error": "In 34 cases in oxides and halides, of which only three were free holes, it agreed with measurement on whether a carrier traps itself."}, "notes": ["A starting distortion around a single atom was calculated for N and S, and for no other element.", "The values leave out spin–orbit coupling.", "The remaining notes are on the crystal's structure and ground state.", "A real form can lie above another if it is made at high pressure or temperature. DFT can also misrank two forms, as r²SCAN puts rutile above anatase, and hcp Co above bcc.", "The gap in r²SCAN is typically 20 to 30% too narrow, by our tests."], "caution": "The crystal's structure or ground state is in some doubt; see the notes after the results.", "values": {"trapping_energy_eV": 0.0}, "structure": {"cell": {"a": 3.579, "c": 6.418}, "sites": [["Hf", "2d", "1/3", "2/3", 0.2966], ["N", "2d", "1/3", "2/3", 0.6342], ["S", "1a", 0, 0, 0]], "relaxed_in": "r²SCAN", "starting_structure": "a calculated one from the Materials Project"}, "ground_state": {"method": "r²SCAN", "program": "our DFT code", "energy_above_hull_meV_per_atom": 15, "magnetic_order": "none"}, "notes_on_the_results": {"notes": ["The supercell has 60 atoms, and its images lie 9.6 Å apart. In that cell, at one mean-value k-point, away from Γ, VASP relaxed three starting distortions with PBEsol, in which none bound the hole, and then the likeliest of them with r²SCAN. In r²SCAN, at that k-point, the undistorted cell's highest filled orbital is 55% on N, 30% on S and 14% on Hf, counting only what lies within spheres about the atoms.", "No self-trapped hole was found. From the likeliest starting structure it spread too far to count as localised in both functionals, even when the forces that it exerts on the atoms were artificially increased. So the trapping energy is given as 0. A large polaron, wider than the cell, isn't ruled out.", "The remaining notes are on the crystal's structure and ground state.", "The crystal lies 15 meV per atom above another structure of this formula, one built by analogy with a form of Zr₂N₂S, in space group P6_3/mmc."]}, "run_times": {"this_property": ["Our DFT code, r²SCAN single point (5 atoms, 196 k-points): 5 s on 4 vCPUs (AMD EPYC).", "Our DFT code, r²SCAN DFPT Γ-point phonons, permittivity and Born charges with their ground state (5 atoms, 243 k-points, further k-points of its own for the field's response): 32 s on 4 vCPUs (AMD EPYC).", "pydefect, finite-size charge corrections, 2 runs: 2 s each on 4 vCPUs (AMD EPYC)."]}}